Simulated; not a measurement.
{"series": "The residual resistivity of Al3Nb (D022) with vacancies on sites of Nb", "what_changes": "their number", "about": "These values are gathered from the members' own records, and the series may have further members that aren't given here. A pair of members is compared in the methods that have both. The methods disagree on it if two put it in opposite orders, each by more than any stated margin, and it's otherwise too close to tell if one is within that margin. Signs are counted likewise. A percentage is null where the mean size is within the margin. Agreement between methods doesn't show that they're right.", "quantities": [{"quantity": "the residual resistivity, in µΩ·cm", "methods_and_checks": ["The Kubo–Greenwood formula on plane-wave DFT in VASP, with our own extrapolation from an added scattering rate η to none, in three random supercells of about 200 sites, with their atoms at rest after relaxations by a learned potential and then PBEsol. The cells' scatter leaves a value unsure by several per cent or more, in all the methods alike, so close members' order is unsure. We didn't calculate whether a crystal would hold so much disorder. We compared about 680 of our results with about 3 defects for each 100 sites, in PBEsol, with the dilute limit by another method and program, which they needn't match exactly. In hosts with ample carriers, about 530 defects with no spin gave a median of 0.99 times that limit, with four fifths between 0.78 and 1.22 times, and all between 0.3 and 2.5. Another 70 weak scatterers, whose limit is under 5 µΩ·cm, gave 0.8 to 2.3 times, and 34 that were run with spin 0.2 to 1.9. In semimetals and other hosts with few carriers, 46 gave 0.1 to 3.3 times. That leaves out the cases that we call unresolved and ten whose guests lay in another place, and no larger amount was compared. The functionals share these errors, so their spread is no bound on them. This method narrowly passed its lab check on crystals. r²SCAN (or PBEsol, for three with moments) was off by a factor of 1.32 on average, where our limit for passing is 1.35, against the measured residual resistivities of 21 crystals with 2 to 26% of vacancies or solutes. It gave 0.6 to 1.3 times the measured value, but 3.5 times for one nitride whose perfect crystal is unstable. It put in the right order all ten pairs that differ only in amount, and whose measured values differ by over 20%. None had interstitials or exchanged atoms, and none was of NiAl, TiN, Ru, Mo, Rh or Ir."], "members": [{"member": "3.1 for each 100 of all its sites, which is 12% of its Nb sites", "note": "Above about 300 µΩ·cm, localisation and the functionals' too small gaps matter, so the true value may be far higher. The perfect crystal should give zero, but gives 58 µΩ·cm in PBEsol and 57 µΩ·cm in LDA, as the fit can take low transitions between a crystal's own bands for scattering. This value may be too high by about as much. The perfect crystal has few or slow carriers, which so few k-points sample poorly, so with few or weak defects the value may be off severalfold.", "r²SCAN": 452.0, "PBEsol": 451.0, "LDA": 452.0}, {"member": "6.2 for each 100 of all its sites, which is 25% of its Nb sites", "note": "Above about 300 µΩ·cm, localisation and the functionals' too small gaps matter, so the true value may be far higher. The perfect crystal should give zero, but gives 37 µΩ·cm in r²SCAN, 58 µΩ·cm in PBEsol and 57 µΩ·cm in LDA, as the fit can take low transitions between a crystal's own bands for scattering. But these cells' spectrum in PBEsol is flat on average up to 0.3 eV, and each method's value is within 10% of what its lowest 0.05 eV gives with no fit, so the fit probably doesn't err so here. The perfect crystal has few or slow carriers, which so few k-points sample poorly, so with few or weak defects the value may be off severalfold.", "r²SCAN": 357.0, "PBEsol": 338.0, "LDA": 336.0}, {"member": "12.0 for each 100 of all its sites, which is 48% of its Nb sites", "note": "The perfect crystal should give zero, but gives 37 µΩ·cm in r²SCAN, 58 µΩ·cm in PBEsol and 57 µΩ·cm in LDA, as the fit can take low transitions between a crystal's own bands for scattering. So the method may not resolve this value, which could be much too high. The perfect crystal has few or slow carriers, which so few k-points sample poorly, so with few or weak defects the value may be off severalfold. A cell changed its shape by 7%, which a film's surroundings might not allow.", "r²SCAN": 176.0, "PBEsol": 171.0, "LDA": 171.0}], "agreement": {"margin": 2.0, "all methods": {"on_each_member's_sign": {"agree": 3, "disagree": 0}, "on_each_pair's_order": {"agree": 3, "disagree": 0}}, "PBEsol against r²SCAN": {"on_each_member's_sign": {"agree": 3, "disagree": 0}, "on_each_pair's_order": {"agree": 3, "disagree": 0}, "mean_difference": -8.33, "mean_absolute_difference_as_percent_of_the_mean_size": 2.5, "mean_absolute_difference_in_changes_between_members_as_percent_of_their_mean_size": 6.5}, "LDA against r²SCAN": {"on_each_member's_sign": {"agree": 3, "disagree": 0}, "on_each_pair's_order": {"agree": 3, "disagree": 0}, "mean_difference": -8.67, "mean_absolute_difference_as_percent_of_the_mean_size": 2.6, "mean_absolute_difference_in_changes_between_members_as_percent_of_their_mean_size": 7.6}}}]}